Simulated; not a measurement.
{"formula": "CuNiMnTe3", "space_group": "P2_1/m", "property": "one free layer's structure and bands, and the energy to peel it off the crystal", "method": {"name": "r²SCAN+rVV10", "program": "dft", "known_error": "Layers with moments or a Hubbard U are all but untested against measurement, and in our tests of r²SCAN+rVV10 on others its exfoliation energies lay within the wide scatter of measurements for three crystals and 35% under the one measurement for a fourth, and of gapless layers only graphene has been compared, whose work function it put 0.3 eV too low."}, "notes": ["The layer's values leave out spin–orbit coupling.", "The free layer keeps the order of spins that it has within the crystal, and no other was tried.", "r²SCAN can give a metal moments that the real one lacks, so the layer's may be false, and so may the bands that it has with them.", "The shortest contact between the crystal's layers is Te–Te.", "The layer was relaxed with about 14 Å of vacuum between its images, keeping its symmetry, and wasn't tested for distortions or unstable vibrations. Its cell is converged to about 0.3% by its stress, with any steps made between relaxations in fixed cells.", "The space group and the ground state are the bulk crystal's, as are the sizes of the errors in the later notes, though their warnings about the method hold for the layer too.", "The remaining notes are on the crystal's structure and ground state.", "r²SCAN+rVV10 can give a metal moments that are too large, or that the real one lacks, and can choose the wrong order."], "values": {"exfoliation_energy_meV_per_Å2": 23.1, "exfoliation_energy_meV_per_atom": 78, "layer_band_gap_eV": 0.0, "layer_states_at_fermi_level_per_eV_per_atom": 0.27, "layer_work_function_eV": 4.95, "layer_magnetic_order": "ferrimagnetic", "layer_net_moment_μB_per_formula_unit": 3.0, "layer_thickness_between_outermost_nuclei_Å": 3.83, "layer_strain_when_freed_percent": {"least": -1.6, "greatest": -0.7}, "layer_spacing_in_the_crystal_Å": 6.72, "shortest_contact_between_layers_Å": 3.82}, "structure": {"free_layer": {"layer_group_in_its_standard_setting": "p2_1/m11", "cell": {"a": 3.744, "b": 10.637, "gamma": 90.0}, "columns": ["element", "x", "y", "height_Å", "moment_within_its_sphere_μB"], "atoms": [["Cu", 0.75, 0.0871, -0.041, -0.01], ["Cu", 0.25, 0.9129, 0.041, -0.01], ["Ni", 0.75, 0.4615, -0.748, -0.49], ["Ni", 0.25, 0.5385, 0.748, -0.49], ["Mn", 0.75, 0.7047, -0.046, 3.84], ["Mn", 0.25, 0.2953, 0.046, 3.84], ["Te", 0.75, 0.2551, -1.916, -0.1], ["Te", 0.25, 0.581, -1.805, -0.1], ["Te", 0.75, 0.9019, -1.747, -0.04], ["Te", 0.25, 0.0981, 1.747, -0.04], ["Te", 0.75, 0.419, 1.805, -0.1], ["Te", 0.25, 0.7449, 1.916, -0.1]], "relaxed_in": "r²SCAN+rVV10"}, "bulk_crystal": {"cell": {"a": 7.435, "b": 3.805, "c": 10.087, "beta": 106.36}, "sites": [["Cu", "2e", 0.0938, 0.25, 0.0844], ["Ni", "2e", 0.5429, 0.25, 0.4285], ["Mn", "2e", 0.7017, 0.25, 0.7027], ["Te", "2e", 0.0745, 0.25, 0.8241], ["Te", "2e", 0.2338, 0.25, 0.4961], ["Te", "2e", 0.4572, 0.25, 0.1707]], "relaxed_in": "r²SCAN+rVV10", "starting_structure": "a calculated one from the Open Quantum Materials Database"}}, "ground_state": {"method": "r²SCAN+rVV10", "program": "dft", "energy_above_hull_meV_per_atom": 39, "magnetic_order": "ferrimagnetic"}, "run_times": {"this_property": ["r²SCAN+rVV10 single point, 13 runs (12 atoms, spin-polarised): from 21 s (90 k-points, cell with vacuum) to 3.6 min (900 k-points) on 16 vCPUs, summing to 19 min.", "r²SCAN+rVV10 relaxation in a fixed cell, 4 runs (12 atoms, 90 k-points, spin-polarised, cell with vacuum): from 32 s to 89 s (both of those: 5 steps) on 16 vCPUs, summing to 3.4 min.", "r²SCAN+rVV10 single point with band energies (12 atoms, 90 k-points, bands at 118 k-points, spin-polarised, cell with vacuum): 46 s on 16 vCPUs (AMD EPYC).", "Together these used 6.2 vCPU-hours."]}}